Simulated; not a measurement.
{"fragment": "CH3CH(CH3)NCHCHNC(CH2)CH3", "formula": "C8H14N2", "face": "NiAl(110)", "about": "Part of a network of reactions for the thermal atomic layer deposition of NiAl on itself. The slab was cut from the crystal at rev-vdW-DF2's lattice (a = 2.881 Å), and is 6.2 Å thick, with its lowest 50% of atoms held and Al and Ni outermost. In rev-vdW-DF2 it had the lowest surface energy of 8 endings of 5 low-index faces that aren't polar, each in its smallest cell, at chemical potentials midway between those of the film's equilibria with its two neighbouring solids. In rev-vdW-DF2's tests of this slab with Cl, CO and an adatom, a finer k-mesh than the energies' moved an energy of adsorption by up to 0.02 eV (1.2%), a wider cell (where the site was the same) by 0.01 eV (1.1%), and more held layers by 0.04 eV (2.9%), where the percentages are of those energies' mean size.", "method": "Plane-wave PAW DFT. rev-vdW-DF2 made the structures and vibrations, from starts that learned potentials proposed, and r²SCAN+rVV10, optB88-vdW and RPBE are single points on those structures. optB88-vdW is close kin to rev-vdW-DF2, so their agreement shows little, and RPBE has no dispersion, so it binds large fragments too weakly. A star marks what is adsorbed. Each fragment is alone in its cell on a clean face, where a film that grows is crowded and rough. Energies are electronic, with no zero-point energy unless they say so. The slab is Al56Ni56, with its lowest 56 atoms held, in a cell of 1.64 nm² by 25 Å, with a dipole correction. Its k-mesh is 2×2 shifted for structures and 3×3 for energies, which are extrapolated from a Gaussian smearing of 0.2 eV. Each energy had a search for lower electronic states. rev-vdW-DF2's also tested for a magnet, and the other methods have spin only where it found one. Free molecules and solids were relaxed in rev-vdW-DF2 too, in cells and meshes of their own, and each method has one cutoff for them and the slab. Atoms count as bonded within 1.22 times the sum of their covalent radii plus 0.1 Å, and hollows of different stacking aren't told apart. Wavenumbers are with the slab held still, so by the reduced mass the stretch of a bond to one of its atoms is too low, by up to about half where that atom is much the lighter.", "search": "The learned potential PET-MAD relaxed 112 starts, which were made by docking it at random sites. It then tried 96 changes to the lowest. Another learned potential relaxed 144 more starts. DFT relaxed 4 of the proposed structures.", "known_errors": ["Against 9 binding energies of H, O and small molecules on Ru, Rh and Ir, derived from measurements, the mean absolute error was 0.33 eV (29% of the mean size) in rev-vdW-DF2, 0.49 (43%) in r²SCAN+rVV10, 0.33 (29%) in optB88-vdW and 0.29 (25%) in RPBE. In rev-vdW-DF2, all of them were too strong. RPBE's error is mostly that of NH₃ and two alkanes, which it binds too weakly or not at all. In rev-vdW-DF2, 7 differences between them of over 0.2 eV (0.61 on average) were 25% off, and 100% had the right sign. So rev-vdW-DF2 missed our pass mark (0.2 eV and 25%, with differences under 50% off and 85% right in sign). Trends between faces are barely tested. No measured case had a halogen, a precursor or a large ligand, or was on Mo or a compound.", "A random 75 early fragments were searched again, about three times as hard and from another seed. In rev-vdW-DF2 that found a state over 0.1 eV lower (3% of a mean formation energy) in 6 of them, by at most 0.8 eV. The larger ones among them had had about 50 to 65 starts on PET-MAD, where later ones have 112."], "first_starts_that_became_something_else_on_PET-MAD": {"cyclo[C(CH2)(CH3)N(CH(CH3)2)CHCHN]*": 1}, "adsorption_energy_eV": {"reaction": "CH3CH(CH3)NCHCHNC(CH2)CH3(g) → CH3CH(CH3)NCHCHNC(CH2)CH3*", "rev-vdW-DF2": -2.53, "r²SCAN+rVV10": -3.03, "optB88-vdW": -2.44, "RPBE": -0.03, "range": "3.00 eV, 149% of their mean size (0.59 eV without RPBE)", "signs": "too near zero to tell"}, "formation_energy_eV": {"reaction": "8 CH4(g) + 2 NH3(g) → CH3CH(CH3)NCHCHNC(CH2)CH3* + 12 H2(g)", "rev-vdW-DF2": 7.09, "r²SCAN+rVV10": 7.84, "optB88-vdW": 7.04, "RPBE": 10.81, "range": "3.77 eV, 46% of their mean size (0.80 eV without RPBE)", "signs": "agree"}, "desorption": {"about": "Whole, by detailed balance with an ideal gas, assuming that every collision sticks with no barrier, on 15 sites a nm². It may react sooner. The adsorbate's atoms vibrate harmonically on a rigid slab, with imaginary modes and those under 50 cm⁻¹ raised to that, which understates the entropy of what is loosely bound.", "°C": [200, 300, 400], "rev-vdW-DF2_zero_point_change_on_adsorbing_eV": -0.01, "free_energy_of_adsorption_at_10_Pa_eV": {"rev-vdW-DF2": [-0.9, -0.56, -0.22], "r²SCAN+rVV10": [-1.41, -1.06, -0.72], "optB88-vdW": [-0.81, -0.47, -0.13]}, "log10_rate_constant_per_s": {"rev-vdW-DF2": [-5.8, -1.1, 2.1], "r²SCAN+rVV10": [-11.2, -5.6, -1.7], "optB88-vdW": [-4.8, -0.3, 2.8], "range": [6.4, 5.3, 4.5]}, "unbound_at_this_structure_or_too_weakly_bound_for_a_rate_in": ["RPBE"]}, "in_rev-vdW-DF2": {"bonded": "C to 1 Al and 2 Ni; C to 1 Ni (×3); N to 1 Al; N to 1 Al and 1 Ni", "bonds_to_the_slab_Å": {"C1–Ni(s)": [2.13, 2.36], "C1–Al(s)": [2.42], "C4–Ni(s)": [2.15], "N9–Al(s)": [1.92], "C10–Ni(s)": [2.24], "C12–Ni(s)": [2.07], "N14–Al(s)": [1.95], "N14–Ni(s)": [2.09]}, "own_bonds_Å": {"C1–C4": 1.46, "C4–C5": 1.51, "C4–N9": 1.39, "N9–C10": 1.38, "C10–C12": 1.42, "C12–N14": 1.44, "N14–C15": 1.5, "C15–C17": 1.52, "C15–C21": 1.53}, "bader_charge_e": -1.72, "bader_charges_e": {"C1": -0.41, "C4": 0.33, "C5": 0.03, "N9": -1.36, "C10": 0.3, "C12": 0.19, "N14": -1.27, "C15": 0.32, "C17": 0.02, "C21": 0.01}, "work_function_eV": {"clean": 4.87, "with_it": 4.04}, "d_band_centre_of_the_bonded_atoms_when_clean_eV": -1.54, "largest_move_of_a_slab_atom_Å": 0.3, "wavenumbers_cm-1": "60 80 95 102 135 190 195 213 218 229 242 251 267 288 312 367 390 440 450 471 495 547 609 693 698 780 813 836 884 892 917 922 936 973 989 1020 1058 1097 1105 1137 1152 1231 1249 1275 1291 1318 1342 1354 1360 1363 1370 1417 1423 1425 1428 1443 1445 1449 2567 2840 2908 2929 2932 2966 2978 2996 2998 2999 3006 3010 3021 3034", "poses_and_their_eV_above_it_on_the_structures_mesh": [["C to 1 Al and 2 Ni; C to 1 Ni (×3); N to 1 Al; N to 1 Al and 1 Ni", 0.0], ["C to 1 Al and 1 Ni; H to 1 Ni; N to 1 Al; C to 1 Ni (×2); N to 1 Al and 1 Ni", 0.05], ["C to 1 Al; C to 1 Ni (×3); N to 1 Al and 1 Ni; N to 2 Al", 0.08], ["C to 1 Ni (×3); N to 1 Al; N to 1 Al and 1 Ni", 0.18]], "structure_Å": "C1 0.00 0.00 1.58; H2 -0.44 0.78 2.22; H3 -0.66 -0.92 1.64; C4 1.38 -0.33 1.93; C5 2.08 0.46 3.01; H6 1.68 1.48 3.05; H7 1.91 -0.03 3.98; H8 3.16 0.55 2.85; N9 1.75 -1.64 1.67; C10 3.02 -2.12 1.91; H11 3.71 -1.49 2.48; C12 3.43 -3.47 1.74; H13 4.35 -3.70 2.31; N14 2.61 -4.62 1.45; C15 2.19 -5.38 2.67; H16 1.71 -6.30 2.27; C17 1.14 -4.61 3.46; H18 0.79 -5.21 4.32; H19 1.55 -3.67 3.85; H20 0.27 -4.37 2.83; C21 3.36 -5.82 3.54; H22 3.83 -4.98 4.06; H23 4.13 -6.33 2.93; H24 3.01 -6.53 4.30; Al(s) -1.07 1.40 -0.08; Ni(s) 1.28 0.58 -0.02; Ni(s) -1.07 -1.16 -0.17; Al(s) 1.27 -2.12 -0.12; Ni(s) 3.88 -2.63 -0.09; Al(s) 3.69 -5.38 0.01; Ni(s) 1.23 -4.56 -0.12"}, "run_times": ["a search for a fragment's poses with the learned potential PET-MAD (136 atoms): 1,270 s on 16 vCPUs (AMD EPYC).", "relaxations with a learned potential, and not DFT (136 atoms): 17 s on one shared H100.", "rev-vdW-DF2 relaxation of a slab, 5 runs (112 to 136 atoms): 39 to 705 s each on 16 vCPUs (AMD EPYC).", "rev-vdW-DF2 single point on a slab, with a search for lower electronic states, 4 runs (112 to 136 atoms): 30 to 633 s each on 16 vCPUs (AMD EPYC).", "r²SCAN+rVV10 single point on a slab, with a search for lower electronic states, 2 runs (112 to 136 atoms): 181 to 404 s each on 16 vCPUs (AMD EPYC).", "optB88-vdW single point on a slab, with a search for lower electronic states, 2 runs (112 to 136 atoms): 49 to 134 s each on 16 vCPUs (AMD EPYC).", "RPBE single point on a slab, with a search for lower electronic states, 2 runs (112 to 136 atoms): 39 to 109 s each on 16 vCPUs (AMD EPYC).", "rev-vdW-DF2 force constants of an adsorbate by finite differences in the DFT code, 4 runs (136 atoms): 1,391 to 2,176 s each on 16 vCPUs (AMD EPYC)."]}